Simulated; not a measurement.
{"formula": "MgGeAs2", "space_group": "I-42d", "property": "band gap's change with temperature", "method": {"name": "the non-adiabatic theory of Allen, Heine and Cardona, with r²SCAN's electrons and harmonic phonons from displaced atoms in a supercell, and a learned potential's thermal expansion", "program": "VASP 6.6.1, with our DFT code for the Born charges, the electronic permittivity and the expansion's effect on the gap; UPET 0.3.1 for the learned potentials; phonopy 4.13.0 to test the phonons; and our own scripts for the force constants, the longest polar waves, Fröhlich's estimate and the expansion", "known_error": "In our tests on tetrahedral group IV, III–V and II–VI semiconductors, 12 slopes near 300 K were typically 12% off measurement, mostly too gentle, and 15 zero-point shifts 40% off (most against the values in Miglio et al., arXiv:2011.12765), mostly too large in size, but other crystals may err far more: in LiH the method missed nearly all of the gap's measured fall from 0 to 300 K."}, "notes": ["Each shift, and each change of the cell, is from the static crystal, whose atoms are at rest. A band edge's shift is positive upward in energy. The edges' wave vectors are the ground state's, and a real or warm crystal may order its valleys otherwise. Excitons, spin–orbit coupling and the phonons' anharmonicity are left out.", "The thermal expansion is by the quasi-harmonic approximation to first order, in the learned potential PET-OMAD, on a structure that the potential relaxed and DFT didn't. Its strains are put on the cell that is given, and DFT gives their effect on the gap.", "Such potentials' expansions are typically 10 to 20% off measurement, and sometimes far more, and they often err on which axis expands more.", "The phonons were calculated in one supercell, of 64 atoms and with one wave vector for its electrons, and interpolated to a mesh of 18×18×18, with a correction for longer polar waves.", "The interpolation has the atoms' dipoles but not their quadrupoles, which overstates the piezoelectric coupling to sound, and can steepen the gap's fall by a few hundredths of a meV/K.", "Fröhlich's binding, αħω, is what the field of the polar phonons alone would give a carrier at its band edge, and is only for comparison. Its mass is the square of the mean of √m over directions and over the edge's bands, a polar phonon's energy from the edge.", "The gap at 300 K is the ground state's gap plus the shift, so it has that gap's error.", "The remaining notes are on the crystal's structure and ground state.", "The gap in r²SCAN is typically 20 to 30% too narrow, by our tests."], "structure": {"cell": {"a": 5.963, "c": 11.097}, "sites": [["Mg", "4a", 0, 0, 0], ["Ge", "4b", 0, 0, 0.5], ["As", "8d", 0.2753, 0.25, 0.125]], "relaxed_in": "r²SCAN", "starting_structure": "a calculated one from the Materials Project"}, "values": {"slope_at_300_K_meV_per_K": -0.48, "zero_point_shift_meV": -75, "shift_at_300_K_meV": -174, "change_from_0_to_300_K_meV": -99, "band_gap_at_300_K_in_r²SCAN_eV": 1.04, "by_vibrations_at_a_fixed_lattice": {"slope_at_300_K_meV_per_K": -0.37, "zero_point_shift_meV": -45, "shift_at_300_K_meV": -127}, "by_thermal_expansion": {"slope_at_300_K_meV_per_K": -0.11, "zero_point_shift_meV": -30, "shift_at_300_K_meV": -46}, "valence_edge_at_a_fixed_lattice": {"at": "Γ", "slope_at_300_K_meV_per_K": 0.16, "zero_point_shift_meV": 22, "shift_at_300_K_meV": 58}, "conduction_edge_at_a_fixed_lattice": {"at": "Γ", "slope_at_300_K_meV_per_K": -0.2, "zero_point_shift_meV": -23, "shift_at_300_K_meV": -69}, "frohlich_coupling": {"hole": 0.18, "electron": 0.11}, "frohlich_binding_meV": {"hole": 7, "electron": 4}, "frohlich_mass_m_e": {"hole": 0.28, "electron": 0.11}, "mean_electronic_permittivity": 10.0, "mean_static_permittivity": 12.1, "mean_polar_phonon_meV": 37, "mean_phonon_meV": 24, "rms_displacement_along_one_axis_pm": {"Mg": {"0 K": 6.1, "300 K": 11.8}, "Ge": {"0 K": 4.2, "300 K": 9.5}, "As": {"0 K": 4.4, "300 K": 10.0}}, "volume_change_in_a_learned_potential_percent": {"0 K": 0.48, "300 K": 0.78}, "axes_change_at_300_K_in_a_learned_potential_percent": {"a": 0.23, "c": 0.31}}, "ground_state": {"method": "r²SCAN", "program": "our DFT code", "energy_above_hull_meV_per_atom": 8, "band_gap_eV": 1.22, "magnetic_order": "none"}, "notes_on_the_results": {"notes": ["A second learned potential, PET-MAD, gives its own expansion, likewise of a structure that it relaxed, which moves the gap by −26 meV at 0 K and −38 meV at 300 K, with a slope of −0.089 meV/K.", "Halving that mesh moves the shifts at 0 and 300 K by 4 and 1 meV, and the slope by 0.01 meV/K.", "In VASP's runs for the vibrations, the gap between the wave vectors of the ground state's edges is 1.19 eV before any shift."]}, "run_times": {"this_property": ["Our DFT code, r²SCAN single point, 8 runs (8 atoms): from 12 s to 22 s (both of those: 200 k-points) on 4 vCPUs, summing to 2.6 min.", "Our DFT code, r²SCAN DFPT permittivity and Born charges with their ground state (8 atoms, 147 k-points, 256-point k-mesh for the field's response in a reduced basis): 70 s on one H100 GPU.", "Our DFT code, r²SCAN DFPT permittivity and Born charges with their ground state (8 atoms, 432 k-points, 1,176-point k-mesh for the field's response in a reduced basis): 21 min on 16 vCPUs (AMD EPYC).", "The learned potential PET-OMAD, relaxation, and quasi-harmonic phonons in supercells (8-atom unit cell): 74 s on 4 vCPUs (Intel Xeon).", "Our DFT code, r²SCAN single point with band energies, 8 runs (8 atoms, 75 k-points): from 11 s (bands at 11 k-points) to 32 s (bands at 37 k-points) on 4 vCPUs, summing to 3.1 min.", "The learned potential PET-MAD, relaxation, and quasi-harmonic phonons in supercells (8-atom unit cell): 3.3 min on 4 vCPUs (AMD EPYC)."]}}